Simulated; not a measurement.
{"formula": "Cs4La3PuO8", "space_group": "R-3m", "property": "refractive index and optical absorption", "method": {"name": "r²SCAN by independent particles, moved to HSE06's gap, without excitons, local fields, phonons or spin–orbit coupling", "program": "dft"}, "notes": ["The remaining notes are on the crystal's structure and ground state.", "A partly filled 5f shell has several states in r²SCAN, and a calculation can end in one that is up to 0.1 eV per atom above the lowest, with another gap and another ranking of the magnetic orders.", "r²SCAN puts the filled 5f levels of plutonium too high and the empty ones too low, so the real gap may be much wider than r²SCAN's, as it was by 1.5 to 2 eV in our tests of three dioxides.", "With spin–orbit coupling a gap in r²SCAN is usually too narrow, so it needn't be nearer the real one than the gap without.", "r²SCAN can choose the wrong magnetic order, or give one to a crystal that really has none."], "caution": "Some of these results are doubtful; see the notes after them.", "values": {"refractive_index_at_589_nm": null, "onset_of_direct_absorption_at_1_per_μm_eV": null}, "structure": {"cell": {"a": 7.485, "c": 20.653}, "sites": [["Cs", "3a", 0, 0, 0], ["Cs", "9e", 0.5, 0, 0], ["La", "9d", 0.5, 0, 0.5], ["Pu", "3b", 0, 0, 0.5], ["O", "6c", 0, 0, 0.2234], ["O", "18h", 0.1632, 0.8368, 0.5565]], "relaxed_in": "r²SCAN", "starting_structure": "a calculated one from the Alexandria database"}, "ground_state": {"method": "r²SCAN", "program": "dft", "energy_above_hull_meV_per_atom": 17, "magnetic_order": "ferromagnetic", "kind_of_order_is_decided_in_this_method": false}, "notes_on_the_results": {"notes": ["The unshifted direct gap is under 0.15 eV. The dipoles grow as one over that gap, and a shift doesn't shrink them, so the absorption near the edge can be far too high. So none of the figures in these notes is given as a value.", "Optical spectrum by independent particles, in the DFT code with r²SCAN, without excitons, local fields, phonons or spin–orbit coupling. Every transition is moved up by 1.37 eV, which makes the least direct gap 1.50 eV, as in HSE06. That is also its band gap. The calculated cell is nearly 4 copies of a smaller one, whose bands it folds together, so the least direct gap here may be an indirect gap of that smaller cell.", "The transition across r²SCAN's least direct gap, at Γ in this cell's folded zone, is weak: its Kane energy 2|p|²/m is 0.01 eV, as a mean over polarisations (0.02 across c and 0.01 along c). That is summed over the 2 transitions within about 0.03 eV of the lowest. No transition at that point up to 3.0 eV higher has a mean Kane energy of 1 eV.", "Averaged over polarisations, absorption reaches 1 per μm (10⁴ cm⁻¹) at 1.58 eV, which is 0.08 eV above the band gap of 1.50 eV, and 10 per μm at 5.74 eV. At 589 nm (2.10 eV) it is 2.6 per μm.", "Some polarisation reaches 1 per μm at 1.52 eV, and at 1.73 eV all of them do, a spread of 0.21 eV. By axis, it is first reached at 1.59 eV across c and 1.58 eV along c.", "Up to 9 eV, the mean ε₂, smoothed by 0.1 eV, has a peak of 0.52 at 1.8 eV.", "With the ions held, the mean permittivity is 3.91 in the static limit, for a long-wave index of 1.98 and a birefringence of 0.080. At 589 nm the mean refractive index is 2.00 (2.03 across c and 1.92 along c), with a birefringence of 0.127. That photon's energy lies above the direct gap, so the index there is the real part of a complex one, and can change fast with the wavelength. The mean index doesn't rise from 656 nm to 486, where it is 2.02 and 1.99, so it has no Abbe number.", "Sunlight (AM1.5G) offers 28.9 mA/cm² above the band gap of 1.50 eV, of which a film 500 nm thick on a mirror, with no reflection at its front, absorbs 25.3. With only the radiative loss of a perfect absorber with that gap, the film's efficiency would be 27.9%.", "The shift exceeds the gap that it corrects, so the strength of the absorption near the edge is uncertain. In a magnet one shift for all transitions is crude, and those within an ion's own shell, which colour many such crystals, are missing. Its magnetic order, with its orbitals, has less symmetry than the given structure, and so adds to any difference between polarisations. Domains, or warmth, would average that part out. With Pu, spin–orbit coupling could lower the edge by anything from almost nothing to about 1.2 eV, and no value from this spectrum is corrected for that. If p, d or f levels of Pu form a band edge, spin–orbit coupling mixes them, which can brighten a weak or forbidden transition, though not one that parity forbids, and can shrink the spread between polarisations. r²SCAN misplaces the f levels of La and Pu, so the transitions from or to them are unreliable.", "The order of its spins splits polarisations that the given structure makes alike, so the spread of the onsets is unsure, and the birefringence may owe something to that order.", "The remaining notes are on the crystal's structure and ground state.", "The ground state's moments on plutonium are the spins alone, without the orbital moments that spin–orbit coupling brings. The real moments on plutonium, and their order, may be quite different, or they may vanish.", "The magnetic order is undecided, since the lowest states are too close to rank with confidence. The spins lie 7.5 Å or more apart and hardly couple, so they would be paramagnetic at all but the lowest temperatures.", "A distortion to a lower symmetry strains the crystal by up to 0.2% and shifts atoms by up to 0.01 Å, which is averaged out in the structure that is given."], "on_the_method": {"known_error": "Our tests don't cover a spectrum that fails its checks."}}, "run_times": {"this_property": ["HSE06 single point with band energies, 2 runs (16 atoms, 3×3×3 k-mesh, bands at 5 k-points, spin-polarised): 5.2 to 7.5 min each on 16 vCPUs (Intel Xeon).", "PBEsol+U single point, 2 runs (16 atoms, 2×2×2 k-mesh, spin-polarised): 20 to 35 s each on 4 vCPUs (Intel Xeon).", "PBEsol+U search for the lowest filling of the orbitals (16 atoms, 2×2×2 k-mesh, spin-polarised, light settings): 60 s on 4 vCPUs (Intel Xeon).", "r²SCAN single point with independent-particle optics, 2 runs (16 atoms, 120 k-points, spin-polarised): 4.4 min (1 k-point for the optics, 68 empty bands) and 19 min (112 empty bands, k·p interpolation between the k-points) on 16 vCPUs (Intel Xeon).", "Together these used 9.7 vCPU-hours."]}}